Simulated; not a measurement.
{"formula": "Y3CuGeSe7", "space_group": "P6_3", "property": "point defect", "of": {"defect": "Sb on Ge's site"}, "method": {"name": "HSE06 supercell at one k-point, with the atoms held where r²SCAN left them after a search in PBEsol, and corrected for its size", "program": "VASP 6.6.1, with our DFT code for the band gap and the permittivities, and pydefect 0.10.1 for the correction"}, "notes": ["Charges from +1 to −1 were calculated, in a supercell of 48 atoms whose images lie 10.3 Å apart. There, at one mean-value k-point, away from Γ, VASP relaxed eleven defect structures with PBEsol, and then, with r²SCAN, the best at each charge that the defect held. A relaxation stops, often at its first step in the second functional, once it is predicted to gain under 4 meV more in the first or 8 meV in the second, and that gain is counted. One that runs out of steps may have up to 50 meV left. The size correction (after Kumagai and Oba) uses a static permittivity of 16.2 to 16.9 by axis.", "Only the nearest neighbours are listed, so longer bonds may be left out.", "The remaining notes are on the crystal's structure and ground state.", "r²SCAN puts Cu's and Ag's filled d levels too high, so such a compound's gap is typically 0.6 to 1.1 eV too narrow, and can close."], "caution": "Some of these results are doubtful; see the notes after them.", "structure": {"cell": {"a": 10.267, "c": 6.18}, "sites": [["Y", "6c", 0.1406, 0.3573, 0], ["Cu", "2a", 0, 0, 0.4282], ["Ge", "2b", "1/3", "2/3", 0.5832], ["Se", "2b", "1/3", "2/3", 0.2038], ["Se", "6c", 0.0938, 0.5724, 0.7456], ["Se", "6c", 0.1064, 0.2615, 0.4491]], "relaxed_in": "r²SCAN", "starting_structure": "a calculated one from the Materials Project"}, "values": {"host_band_gap_eV": 2.06, "stable_charges": [1, 0, -1], "transition_levels": [{"charges": "+1/0", "above_valence_band_eV": 1.24, "below_conduction_band_eV": 0.82}, {"charges": "0/-1", "above_valence_band_eV": 1.39, "below_conduction_band_eV": 0.67}]}, "ground_state": {"method": "r²SCAN", "program": "our DFT code", "energy_above_hull_meV_per_atom": 9, "magnetic_order": "none"}, "notes_on_the_results": {"notes": ["VASP then ran HSE06 on three of the defect's structures and on the perfect cell, with the atoms held. Those are the states that were stable in r²SCAN or might become so, and the hybrid hasn't tested any other charge. The valence-band top is the perfect cell's highest level, moved by r²SCAN's step from its k-point to the true top, and the gap of 2.1 eV is HSE06's by our DFT code.", "As the Fermi level rises through the gap, the defect's charge goes from +1 to 0, then −1. (+1/0) lies 1.24 eV above the valence-band top and 0.82 eV below the conduction-band bottom. (0/−1) lies 1.39 eV above the valence-band top and 0.67 eV below the conduction-band bottom.", "Counting from the valence-band top, the study from r²SCAN's energies, in the same gap, has (+1/0) at 1.16 eV; (0/−1) at 1.37 eV.", "At a charge of +1, it has 4 Se at 2.50 to 2.52 Å, where Ge had 4 Se at 2.36 Å. At a charge of 0, with one unpaired electron and 68% of the atoms' spin on three Se and one Sb, it has 4 Se at 2.59 Å, where Ge had 4 Se at 2.36 Å. At a charge of −1, it has 4 Se at 2.65 to 2.71 Å, where Ge had 4 Se at 2.36 Å.", "The charge 0 is stable by only 0.07 eV, which is within this method's error, so it may not be stable at all."], "on_the_method": {"known_error": "Twenty donors' levels were 0.13 eV from measured ones on average, but the eight deeper than 0.1 eV were 0.3 off and the worst 1.2."}}, "run_times": {"this_property": ["Our DFT code, r²SCAN single point (24 atoms, 36 k-points): 33 s on 4 vCPUs (AMD EPYC).", "Our DFT code, HSE06 single point with band energies (24 atoms, 45 k-points, bands at 2 k-points): 3.8 min on 32 vCPUs (AMD EPYC).", "Our DFT code, r²SCAN single point with band energies (24 atoms, 45 k-points, bands at 4 k-points): 33 s on 4 vCPUs (AMD EPYC).", "Our DFT code, r²SCAN DFPT Γ-point phonons, permittivity and Born charges with their ground state (24 atoms, 45 k-points, further k-points of its own for the field's response): 3.3 min on 16 vCPUs (AMD EPYC).", "pydefect, finite-size charge corrections, 12 runs: 2 to 3 s each on 4 vCPUs, summing to 27 s.", "Its runs, timed or not, include those on the perfect crystal, and the semilocal search for the defect's structures."]}}